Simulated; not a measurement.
{"formula": "Ag2Pt3O8", "space_group": "C2/m", "property": "magnetocrystalline anisotropy and orbital moments", "method": {"name": "r²SCAN with spin–orbit coupling, by second variation with a local stand-in for r²SCAN's exchange–correlation kernel in the spins' response", "program": "dft", "known_error": "On 20 ferromagnetic metals in our tests, given their measured structures and orders, it had the measured easy direction for 15 and the anisotropy constant within a factor of two for 10, but another order can reverse its sign."}, "notes": ["These values belong to the calculated collinear order, which may well not be the real one, and another order would have others.", "The finest k-mesh has 1,728 points, with 101 empty bands and a smearing of 0.1 eV.", "An element's sites are numbered as they come in the structure.", "The remaining notes are on the crystal's structure and ground state.", "Without a U, r²SCAN can turn an insulating oxide or halide with moments into a metal.", "r²SCAN can give a metal moments that are too large, or that the real one lacks, and can choose the wrong order."], "caution": "The crystal's structure or ground state is in some doubt; see the notes after the results.", "structure": {"cell": {"a": 10.729, "b": 6.199, "c": 5.293, "beta": 106.09}, "sites": [["Ag", "4i", 0.2929, 0, 0.8846], ["Pt", "2a", 0, 0, 0], ["Pt", "4h", 0, 0.2537, 0.5], ["O", "4i", 0.0961, 0, 0.3897], ["O", "4i", 0.3977, 0, 0.5708], ["O", "8j", 0.1066, 0.2202, 0.8722]], "relaxed_in": "r²SCAN", "starting_structure": "a calculated one from the Alexandria database"}, "values": {"anisotropy_constant_MJ_per_m3": null}, "ground_state": {"method": "r²SCAN", "program": "dft", "energy_above_hull_meV_per_atom": 50, "magnetic_order": "ferromagnetic", "kind_of_order_is_decided_in_this_method": false}, "notes_on_the_results": {"notes": ["None of the figures below is given as a value, since it is an oxide or a halide that comes out as a metal, which is often false and then spoils the anisotropy.", "Spin–orbit coupling is added to the collinear state by second variation. In r²SCAN the spin moments within atomic spheres are Ag 0.22, Pt1 0.07, Pt2 0.14, O2 0.15, O3 0.17 μB. The net spin moment gives μ₀M = 0.13 T. The magnetic atoms are taken to be those of Ag and Pt2.", "The easiest direction comes out as [−0.16 0 1]. Spins along b cost 0.072 meV per magnetic atom more, and along [0.89 0 1], the hardest, 1.985. The barrier between the first two is K = 0.27 MJ/m³, to within about 0.07 from the k-points and their smearing.", "Orbital moments within atomic spheres, in second variation, with the spins along [−0.16 0 1] and then along b, and positive where parallel to the atom's spin: Ag 0.041 and 0.024; Pt1 0.019 and 0.017; Pt2 0.026 and 0.015; O2 0.007 and 0.020; O3 0.010 and 0.005 μB.", "The remaining notes are on the crystal's structure and ground state.", "The magnetic order is undecided, since the lowest states are too close to rank with confidence.", "Spin–orbit coupling takes the ground state's density of states at the Fermi level from 0.22 to 0.28 per eV per atom."]}, "run_times": {"this_property": ["r²SCAN single point with force-theorem magnetic anisotropy, 2 runs (13 atoms, 216 k-points, spin-polarised): 38 s and 3.8 min (1,728-point k-mesh for the non-self-consistent bands) on 16 vCPUs (AMD EPYC).", "pymatgen, Ewald sums of magnetic dipoles: 1 s on 4 vCPUs (Intel Xeon).", "Together these used 71 vCPU-minutes."]}}